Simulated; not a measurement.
{"material": "amorphous Si₅₅N₂₈C₁₂H₅ at 2.424 g/cm³", "nominal_atomic_percent": {"C": 12.0, "H": 5.0, "N": 28.0, "Si": 55.0}, "how_its_cells_were_made": "Learned potentials (NEPs) cooled 6 melts of about 103 atoms (starting temperature 3400 to 4000 K) at 7.5 to 33 K/ps, at the stated density. Of several coolings of each, the amorphous one of lowest energy was annealed by the learned potential PET-MAD. The amorphous ones were 2 from NEP89 and 4 from the NEP fitted to PBEsol. VASP, in r²SCAN+rVV10 without spin, then relaxed each glass's atoms at 0 K. Springs hindered gas molecules from forming while it was hot. The density is an input. So fast a quench leaves far more dangling bonds than a real film has, and the composition may really crystallise or unmix.", "cells": 6, "density": {"method": "It's an input.", "g_per_cm3": 2.42}, "pressure": {"method": "The static pressure at that density, in r²SCAN+rVV10 by our DFT code.", "known_error": "It was within 1.5 GPa of VASP's in 19 films. It depends on the quench, and isn't a prediction of a deposited film's stress.", "gpa": -4.2}, "thermal_conductivity": {"method": "Calculated by the harmonic theory of Allen and Feldman, in r²SCAN+rVV10 without spin, by our plane-wave PAW DFT code. That relaxed each cell's atoms again at its volume, to 0.003 eV/Å, and found its force constants by perturbation theory, at 500 eV and the k-point (¼, ¼, ¼). They were interpolated to 4×4×4 wavevectors, with the long-ranged forces of the Born charges. Those forces are left out in cell 4, where the filled and empty levels at that k-point, which may be a defect's, lie within 0.5 eV, and the levels there are smeared by 0.05 eV. A mode's diffusivity sums its couplings to the others by the heat flux, and we gave that sum's delta function a Gaussian's standard deviation of 1.4 to 1.5 meV, which is four spacings of the lower half of the modes. The modes have Bose–Einstein statistics, and the structure is frozen at every temperature. Anharmonicity, the long free paths of sound waves, any electrons' heat and a film's interfaces are left out.", "known_error": "It failed its check, and can read far too low. For 17 films of silicon nitride, silicon and carbon at room temperature, it gave a median 0.7 of the measured value, and 0.4 to 1.0 for eight in ten. It told them apart no better than one constant does. Hydrogenated silicon came out at a third of the measured value, and a bulk diamond-like carbon at under a tenth. Three carbon films read 0.8 to 1.5 at room temperature, and 0.4 to 0.9 at 100 K.", "numerical_tests": "In tests on ten networks' cells, more k-points moved the value at 300 K by 1% or less, and the Born charges' forces by up to 3%. Twice the atoms raised silicon's by 11%. VASP's force constants, with our own sum, agreed within about 1% in one cell.", "cautions": ["Some of these results are doubtful; see the notes after them."], "at_300_k_w_per_m_k": 0.881, "its_standard_error_over_the_cells": 0.008, "by_cell_at_300_k_w_per_m_k": {"1": 0.885, "2": 0.892, "3": 0.846, "4": 0.899, "5": 0.881, "6": 0.883}, "thermal_diffusivity_at_300_k_mm2_per_s": 0.49, "by_temperature_w_per_m_k": {"100 K": 0.401, "150 K": 0.596, "200 K": 0.728, "250 K": 0.818, "300 K": 0.881, "400 K": 0.96, "500 K": 1.0, "600 K": 1.03}, "notes_on_the_results": {"cautions": ["In cell 4, halving or doubling the Gaussian changes the value at 300 K by 10%.", "In every cell, halving or doubling the Gaussian changes the value at 100 K by 12 to 21%."]}}, "minimum_thermal_conductivity": {"method": "Cahill and Pohl's formula, for comparison, with the speeds of sound from Voigt's averages of VASP's r²SCAN+rVV10 elastic constants. For those a learned potential proposed how the ions follow a strain.", "known_error": "For 17 films, the value at 300 K was a median 0.75 of the measured one, and 0.55 to 1.5 for eight in ten. It told them apart no better than one constant does.", "longitudinal_and_transverse_speeds_km_per_s": [8.52, 5.21], "at_300_k_w_per_m_k": 1.3, "at_high_temperature_w_per_m_k": 1.8}, "thermodynamics": {"method": "Our harmonic sums over the same r²SCAN+rVV10 modes of our DFT code, at constant volume.", "known_error": "They weren't checked against measurements. They leave out anharmonicity, expansion, the glass transition and the configurational entropy.", "heat_capacity_j_per_g_k": {"100 K": 0.211, "150 K": 0.378, "200 K": 0.523, "250 K": 0.644, "300 K": 0.741, "400 K": 0.879, "500 K": 0.966, "600 K": 1.02}, "vibrational_entropy_at_300_k_j_per_k_and_mole_of_atoms": 12.6, "zero_point_energy_mev_per_atom": 99.6}, "vibrations": {"method": "Our sums over the same harmonic r²SCAN+rVV10 modes and Allen–Feldman diffusivities of our DFT code, with the cells pooled. A participation ratio is 1 where all atoms share a mode's energy equally.", "known_error": "They weren't checked against measurements. In four cells of various glasses, VASP's wavenumbers agreed within about 5 cm⁻¹ (root mean square). So small a cell describes the lowest band poorly, and overstates a localised mode's participation ratio.", "columns": ["per cent of the modes", "their mean diffusivity in mm²/s", "per cent of the conductivity at 300 K", "their mean participation ratio at Γ", "per cent of the infrared intensity at Γ, by the Born charges of cells 1, 2, 3, 5 and 6"], "by_wavenumber_per_cm": {"0 to 200": [12.0, 0.979, 37.3, 0.34, 0.9], "200 to 400": [29.7, 0.546, 45.1, 0.45, 4.3], "400 to 600": [22.0, 0.279, 13.3, 0.35, 9.4], "600 to 800": [16.0, 0.107, 2.4, 0.16, 36.2], "800 to 1000": [16.2, 0.127, 1.8, 0.14, 42.2], "1000 to 1200": [2.1, 0.042, 0.1, 0.04, 5.3], "1200 to 1400": [0.2, 0.002, 0.0, 0.02, 0.2], "1400 to 1600": [0.1, 0.0, 0.0, 0.02, 0.0], "1800 to 2000": [0.1, 0.0, 0.0, 0.01, 0.1], "2000 to 2200": [0.9, 0.001, 0.0, 0.01, 0.9], "2200 to 2400": [0.4, 0.0, 0.0, 0.01, 0.2], "2800 to 3000": [0.1, 0.0, 0.0, 0.02, 0.0], "3000 to 3200": [0.1, 0.0, 0.0, 0.02, 0.0], "3200 to 3400": [0.1, 0.0, 0.0, 0.01, 0.2]}}, "dielectric_response": {"method": "Perturbation theory in r²SCAN+rVV10 by our DFT code, on a shifted 2×2×2 mesh, with the ions' part from the harmonic modes at Γ. One soft mode can dominate that part in a cell, so these are medians over cells 1, 2, 3, 5 and 6.", "known_error": "These weren't checked against measurements, and defect levels in a quenched cell's gap can inflate them. In 16 cells the electronic constant was a median 7% above that of a method in VASP, and the static one 11%.", "electronic_dielectric_constant": 7.84, "static_dielectric_constant": 11.7, "mean_born_charges_e": {"C": -2.56, "H": -0.54, "N": -2.98, "Si": 2.1}}, "run_times": ["r²SCAN+rVV10 relaxation, perturbation theory with a field and Allen–Feldman sums in our DFT code, 5 runs (102 to 104 atoms): 650 to 904 s each on 16 vCPUs (AMD EPYC).", "r²SCAN+rVV10 relaxation, perturbation theory and Allen–Feldman sums in our DFT code (105 atoms): 576 s on 16 vCPUs (AMD EPYC)."]}